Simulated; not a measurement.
{"formula": "Sc2Zn3Al3", "space_group": "Amm2", "property": "relaxed structure and formation energy", "method": {"name": "r²SCAN", "program": "dft", "known_error": "On alloys and other crystals with few anions or none in our tests, it missed measured formation enthalpies by 0.05 eV per atom and volumes by 1.5% on average. Its competing phases and elements may have used any of our builds. Put on one zero, their energies agreed within 0.13 meV per atom in nine of ten, but about one magnetic run in fifty ended in another state."}, "notes": ["The hull is built from a list of measured and predicted phases of these elements, in the same method. Most of those were relaxed by a learned potential and then loosely by DFT, which in a few left the potential's cell as it was.", "In our tests the cohesive energies of 22 transition metals missed by 0.4 eV per atom on average, and a compound carries its elements' errors in proportion.", "The states at the Fermi level are averaged over about 0.1 eV.", "A label such as Sc1 counts that element's sites, in the structure's order.", "The formation energy is relative to hcp Sc (ferromagnetic in r²SCAN, unlike the real metal; the moments lower that metal by about 40 meV per Sc atom), hcp Zn and fcc Al."], "values": {"formation_energy_eV_per_atom": -0.374, "energy_above_hull_meV_per_atom": 52, "cohesive_energy_eV_per_atom": 3.28, "band_gap_eV": 0.0, "states_at_fermi_level_per_eV_per_atom": 0.39, "unenhanced_sommerfeld_coefficient_mJ_per_K2_per_mol_of_atoms": 0.93, "density_g_per_cm3": 4.59, "volume_Å3_per_atom": 16.59, "magnetic_order": "none", "dimensions_of_bonding": 3, "is_polar": true, "nearest_neighbours_Å": {"Zn–Al": 2.75, "Sc–Zn": 2.85, "Sc–Al": 2.86}, "neighbours": {"Sc1": "6 Al (2 at 2.86 and 4 at 2.90 Å) and 6 Zn (4 at 2.86 and 2 at 2.90 Å) [anticuboctahedron]", "Sc2": "6 Zn (2 at 2.85, 2 at 2.89 and 2 at 2.91 Å) and 6 Al (4 at 2.88 and 2 at 2.90 Å) [anticuboctahedron]", "Zn1": "4 Al (2 at 2.75 and 2 at 3.05 Å), 4 Zn at 2.80 Å and 4 Sc (2 at 2.85 and 2 at 2.90 Å) [anticuboctahedron]", "Zn2": "4 Al (2 at 2.76, 1 at 2.78 and 1 at 3.02 Å), 4 Zn (2 at 2.80, 1 at 2.83 and 1 at 2.97 Å) and 4 Sc (2 at 2.86, 1 at 2.89 and 1 at 2.91 Å) [anticuboctahedron]", "Al1": "4 Zn (2 at 2.78 and 2 at 3.02 Å), 4 Al at 2.79 Å and 4 Sc (2 at 2.86 and 2 at 2.90 Å) [anticuboctahedron]", "Al2": "4 Zn (1 at 2.75, 2 at 2.76 and 1 at 3.05 Å), 4 Al (3 at 2.79 and 1 at 3.01 Å) and 4 Sc (2 at 2.88 and 2 at 2.90 Å) [anticuboctahedron]"}, "lowest_mixture_of_other_formulas": [{"formula": "Sc2ZnAl5", "space_group": "Pbam", "share_of_atoms": 0.6, "formation_energy_eV_per_atom": -0.47, "structure_is_by_analogy": true}, {"formula": "ScZn3", "space_group": "Pnma", "share_of_atoms": 0.4, "formation_energy_eV_per_atom": -0.359, "structure_is_by_analogy": true}], "energy_above_that_mixture_meV_per_atom": 52}, "structure": {"cell": {"a": 4.55, "b": 5.805, "c": 10.047}, "sites": [["Sc", "2a", 0, 0, 0], ["Sc", "2b", 0.5, 0, 0.3391], ["Zn", "2a", 0, 0, 0.5105], ["Zn", "4e", 0.5, 0.244, 0.5903], ["Al", "2b", 0.5, 0, 0.8281], ["Al", "4d", 0, 0.2404, 0.7465]], "relaxed_in": "r²SCAN", "before_relaxation": {"source": "a calculated one from the Open Quantum Materials Database", "space_group": "Amm2", "cell": {"a": 4.579, "b": 5.846, "c": 10.095}, "sites": [["Sc", "2a", 0, 0, 0], ["Sc", "2b", 0.5, 0, 0.337], ["Zn", "2a", 0, 0, 0.5086], ["Zn", "4e", 0.5, 0.2432, 0.589], ["Al", "2b", 0.5, 0, 0.8288], ["Al", "4d", 0, 0.2406, 0.7468]]}}, "notes_on_the_results": {"notes": ["DFT reaches this structure both by itself and after a learned potential has taken the relaxation's first steps. No distortion of lower symmetry was looked for, except any that an order of spins or orbitals brings, so the crystal may be unstable against one.", "Another structure of this formula, one from Alexandria in space group Pmmm, lies 25 meV per atom below the crystal. That structure has a formation energy of −0.398 eV per atom and 16.7 Å³ per atom, and is listed with 8 atoms in its primitive cell. On its own mesh of k-points, that structure's gap is zero in r²SCAN.", "No lower state came from starting with parallel or opposed spins."]}, "run_times": {"relaxation_and_ground_state": ["The learned potential PET-MAD, first guess at the structure, which DFT may not use (8 atoms): 10 s on 4 vCPUs (AMD EPYC).", "r²SCAN single point, 9 runs (8 atoms): from 10 s (252 k-points, light settings) to 36 s (720 k-points) on 4 vCPUs (Intel Xeon), summing to 3.3 min.", "r²SCAN single point, 4 runs (16 atoms, spin-polarised, light settings): from 11 s to 24 s (both of those: 126 k-points) on 16 vCPUs (Intel Xeon), summing to 69 s.", "r²SCAN relaxation, 3 runs (8 atoms): from 21 s (300 k-points, 5 steps) to 31 s (720 k-points, 4 steps) on 16 vCPUs (Intel Xeon), summing to 75 s.", "r²SCAN relaxation (8 atoms, 120 k-points, 4 steps): 16 s on 4 vCPUs (Intel Xeon).", "r²SCAN single point with band energies (8 atoms, 336 k-points, bands at 266 k-points): 14 s on 16 vCPUs (Intel Xeon).", "Together these used 57 vCPU-minutes."]}}